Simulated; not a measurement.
{"formula": "KNaPb2F6", "space_group": "P2_1/c", "property": "band gap", "method": {"name": "HSE06, without phonons or spin–orbit coupling, but for the values that name the coupling", "program": "dft", "known_error": "In our tests on ten halides of Tl or Pb, HSE06 without spin–orbit coupling missed the measured gap by 0.3 eV on average, either way."}, "notes": ["The change that spin–orbit coupling makes to the gap is from HSE06 made self-consistent with it.", "In our tests on five halides of Tl or Pb, HSE06's gap with the coupling was 0.4 to 1.0 eV narrower than the measured one."], "structure": {"cell": {"a": 6.038, "b": 6.722, "c": 10.419, "beta": 124.82}, "sites": [["K", "2a", 0, 0, 0], ["Na", "2d", 0.5, 0, 0.5], ["Pb", "4e", 0.2164, 0.0514, 0.7259], ["F", "4e", 0.138, 0.1434, 0.4815], ["F", "4e", 0.1774, 0.7452, 0.375], ["F", "4e", 0.4264, 0.1136, 0.2732]], "relaxed_in": "r²SCAN", "starting_structure": "a calculated one from the Alexandria database"}, "values": {"band_gap_eV": 4.95, "gap_type": "direct", "valence_top_at": "Γ", "conduction_bottom_at": "Γ", "least_direct_gap_eV": 4.95, "band_gap_with_spin_orbit_eV": 4.68, "least_direct_gap_with_spin_orbit_eV": 4.68}, "ground_state": {"method": "r²SCAN", "program": "dft", "energy_above_hull_meV_per_atom": 29, "band_gap_eV": 4.18, "band_gap_with_spin_orbit_eV": 3.9, "magnetic_order": "none"}, "run_times": {"this_property": ["HSE06 single point with band energies (20 atoms, 18 k-points, bands at 2 k-points): 21 s on 16 vCPUs (Intel Xeon).", "HSE06 single point (20 atoms, 12 k-points): 21 s on 16 vCPUs (Intel Xeon).", "HSE06+SOC single point (20 atoms, 12 k-points): 69 s on 16 vCPUs (Intel Xeon).", "Together these used 30 vCPU-minutes."]}}